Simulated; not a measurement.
{"formula": "AcTl3", "space_group": "Pm-3m", "property": "Bader charges", "method": {"name": "r²SCAN, with Bader's analysis of the density", "program": "our DFT code", "known_error": "In our tests on over 100 crystals, our DFT code's and VASP's mean charges of an element differed by 0.01 e in the median, and by about 0.3 e at most, in perchlorates, where our DFT code's match a calculation with all the electrons."}, "notes": ["A Bader charge is not an oxidation state: in a salt it's usually smaller, and in an alloy it also counts how the atoms share the space.", "Our own script averages the atoms' charges, and gives any maximum of the density on a bond between two like atoms of a non-metal or metalloid to those atoms.", "Electrons between the atoms, as in an electride, count as an atom's unless the density has a maximum there.", "The values leave out spin–orbit coupling."], "caution": "The crystal's structure or ground state is in some doubt; see the notes after the results.", "values": {"mean_charges_e": {"Ac": 1.52, "Tl": -0.51}, "mean_basin_volumes_Å3": {"Ac": 27.7, "Tl": 32.1}}, "structure": {"cell": {"a": 4.985}, "sites": [["Ac", "1a", 0, 0, 0], ["Tl", "3c", 0, 0.5, 0.5]], "relaxed_in": "r²SCAN", "starting_structure": "a calculated one, made by putting other elements into a structure from the Materials Project or the Crystallography Open Database and relaxing it with the learned potential PET-OMat"}, "ground_state": {"method": "r²SCAN", "program": "our DFT code", "energy_above_hull_meV_per_atom": 0, "magnetic_order": "none"}, "notes_on_the_results": {"notes": ["The remaining notes are on the crystal's structure and ground state.", "Learned potentials relaxed some other structures of this formula and put them higher, and DFT didn't calculate them, so one may still be lower."]}, "run_times": {"this_property": ["Our DFT code, r²SCAN single point with Bader charges (4 atoms, 2,048 k-points): 23 s on 4 vCPUs (Intel Xeon)."]}}